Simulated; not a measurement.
{"formula": "Sc4Nb2Ge3C3", "space_group": "C2/c", "property": "Bader charges", "method": {"name": "r²SCAN, with Bader's analysis of the density", "program": "our DFT code", "known_error": "In our tests on over 100 crystals, our DFT code's and VASP's mean charges of an element differed by 0.01 e in the median, and by about 0.3 e at most, in perchlorates, where our DFT code's match a calculation with all the electrons."}, "notes": ["A Bader charge is not an oxidation state: in a salt it's usually smaller, and in an alloy it also counts how the atoms share the space.", "Our own script averages the atoms' charges, and gives any maximum of the density on a bond between two like atoms of a non-metal or metalloid to those atoms.", "Electrons between the atoms, as in an electride, count as an atom's unless the density has a maximum there."], "structure": {"cell": {"a": 9.821, "b": 5.682, "c": 13.893, "beta": 103.96}, "sites": [["Sc", "8f", 0.1154, 0.0759, 0.0955], ["Sc", "8f", 0.2139, 0.0879, 0.4045], ["Nb", "8f", 0.0596, 0.4132, 0.9198], ["Ge", "4e", 0, 0.8668, 0.25], ["Ge", "8f", 0.1413, 0.4446, 0.2485], ["C", "4c", 0.25, 0.25, 0], ["C", "8f", 0.0799, 0.26, 0.5001]], "relaxed_in": "r²SCAN", "starting_structure": "a calculated one from the Open Quantum Materials Database"}, "values": {"mean_charges_e": {"Sc": 1.62, "Nb": 1.44, "Ge": -1.08, "C": -2.04}, "mean_basin_volumes_Å3": {"Sc": 10.5, "Nb": 13.5, "Ge": 24.8, "C": 14.9}}, "ground_state": {"method": "r²SCAN", "program": "our DFT code", "energy_above_hull_meV_per_atom": 33, "magnetic_order": "none"}, "run_times": {"this_property": ["Our DFT code, r²SCAN single point with Bader charges (24 atoms, 243 k-points): 46 s on 16 vCPUs (Intel Xeon)."]}}